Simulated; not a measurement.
{"formula": "InAs", "space_group": "F-43m", "property": "point defect", "of": {"defect": "P on In's site"}, "method": {"name": "DD-RSH-CAM supercell at one k-point, with the atoms relaxed from where r²SCAN+rVV10 left them after a search in PBEsol, and corrected for its size, with r²SCAN+rVV10's changes of energy in a larger supercell of 128 atoms", "program": "VASP 6.6.1, with our DFT code for the band gap and the permittivities, and pydefect 0.10.1 for the correction", "known_error": "This sort of defect wasn't checked systematically, but donors' levels deeper than 0.1 eV were 0.4 eV from measured ones on average, and anion vacancies' 0.2 eV; those tests had no larger supercell and no relaxation in the hybrid. This method failed a later check on impurities in Ge, which was that check's only host with a gap under 1 eV. It missed 3 of 7 measured levels, and we allowed at most a fifth. With each missed one put at a band edge, it was off by 30% of the gap on average, and a guess of mid-gap by 38%. That leaves out 23 more, which it hadn't settled or hadn't been run for."}, "notes": ["Those differ slightly, which adds to the error of any difference between the runs, and can by itself fail a check.", "Charges from +2 to −4 were calculated, in a supercell of 54 atoms whose images lie 12.9 Å apart. There, at one mean-value k-point, away from Γ, VASP relaxed 27 defect structures with PBEsol, and then, with r²SCAN+rVV10, the best at each charge that the defect held. A relaxation stops, often at its first step in the second functional, once it is predicted to gain under 4 meV more in the first or 8 meV in the second, and that gain is counted. One that runs out of steps may have up to 50 meV left. The size correction (after Kumagai and Oba) uses a static permittivity of 14.9, from our DFT code's perturbation theory with r²SCAN. That functional gives this crystal a direct gap of only 0.15 eV, so the permittivity is a rough one, from a coarse k-mesh that avoids the points of high symmetry.", "Only the nearest neighbours are listed, so longer bonds may be left out."], "caution": "Some of these results are doubtful; see the notes after them.", "values": {"host_band_gap_eV": 0.47, "stable_charges": null, "transition_levels": [{"charges": "+2/+1", "above_valence_band_eV": null, "below_conduction_band_eV": null}, {"charges": "+1/0", "above_valence_band_eV": null, "below_conduction_band_eV": null}]}, "structure": {"cell": {"a": 6.082}, "sites": [["In", "4a", 0, 0, 0], ["As", "4c", 0.25, 0.25, 0.25]], "relaxed_in": "r²SCAN+rVV10", "starting_structure": "a measured one from the Crystallography Open Database"}, "ground_state": {"method": "r²SCAN+rVV10", "program": "our DFT code", "energy_above_hull_meV_per_atom": 0, "magnetic_order": "none"}, "notes_on_the_results": {"notes": ["VASP then relaxed the perfect cell and seven of the defect's structures in DD-RSH-CAM, on the same lattice but without dispersion forces. The perfect cell's atoms hardly moved. The valence-band top is the perfect cell's highest level, moved by r²SCAN's step from its k-point to the true top, and the gap of 0.5 eV is DD-RSH-CAM's by our DFT code. DD-RSH-CAM's share of exact exchange falls from 100% at short range to 7% at long range, which is the inverse of the crystal's electronic permittivity, and is half way between at 0.4 Å.", "With r²SCAN+rVV10, VASP also relaxed the states that are stable or nearly so in a larger supercell, of 128 atoms whose images lie 17.2 Å apart, and corrected them likewise. That changed their energies by −0.14 eV at +2, +0.02 eV at +1 and +0.16 eV at 0. DD-RSH-CAM wasn't run in that cell, and its energies at those charges are given the same changes. A still larger cell might move a level by up to as much again, either way.", "As the Fermi level rises through the gap, the defect's charge seems to go from +2 to +1, then 0. (+2/+1) isn't settled: at a charge of +1, the search for a trapped electron found only one that has at most a quarter of its orbital on any one atom, and whose depth this method can't give. (+1/0) isn't settled: at a charge of +1, the search for a trapped electron found only one that has at most a quarter of its orbital on any one atom, and whose depth this method can't give. It isn't known whether the defect can turn negative.", "Counting from the valence-band top, the study from r²SCAN+rVV10's energies, in HSE06's gap of 0.4 eV, has (+2/+1) at 0.37 eV; (+1/0) not settled. That puts (+2/+1) 0.06 eV below HSE06's conduction-band bottom.", "At a charge of +2, it has 4 As at 2.40 Å, where In had 4 As at 2.63 Å.", "The defect's own relaxation in DD-RSH-CAM gained 0.01 eV at +2, 0.00 eV at +1, 0.00 eV at 0, 0.02 eV at −1, 0.02 eV at −2, 0.01 eV at −3 and 0.01 eV at −4.", "These further numbers aren't settled. By DD-RSH-CAM's own states, at +2, +1, 0, −1, −2, −3 and −4, (+2/+1) lies 0.07 eV inside the conduction band, and (+1/0) lies 0.30 eV inside the conduction band.", "This defect has settled charges or levels only in r²SCAN+rVV10, so no other functional confirms them.", "Across a series of dopants on In's site in this crystal, r²SCAN+rVV10 and HSE06 only partly agree on the trend of the levels that both give as values. Among 14 dopants, 27 pairs of those levels have the same charges and lie at least 5% of the gap apart in some functional, and both put 20 of these pairs in the same order. That leaves out any level that one of them doesn't settle, on which they may agree less. On whether a dopant can turn positive, negative, both or neither anywhere in the gap, they agree for 20 of the 21 whose stable charges both give. DD-RSH-CAM has too few of those levels to be compared.", "The remaining notes are on the crystal's structure and ground state.", "In r²SCAN+rVV10, a gap as narrow as this crystal's is often half the real one, or less."]}, "run_times": {"this_property": ["Our DFT code, r²SCAN DFPT permittivity and Born charges with their ground state (2 atoms, 9×9×9 k-mesh, 14×14×14 k-mesh for the density and further k-points of its own for the field's response): 18 s on 4 vCPUs (Intel Xeon).", "Our DFT code, RPA@r²SCAN dielectric matrix at one q-point with its ground state (2 atoms, 2×2×2 k-mesh, 505 empty bands, 150 eV screening cutoff): 3 s on 4 vCPUs (Intel Xeon).", "Our DFT code, DD-RSH-CAM single point (2 atoms, 7×7×7 k-mesh): 9 s on 16 vCPUs (Intel Xeon).", "Our DFT code, DD-RSH-CAM's screened stand-in single point with band energies, 2 runs (2 atoms, 7×7×7 k-mesh): 13 s (bands at 1 k-point) and 17 s (bands at 2 k-points) on 16 vCPUs (Intel Xeon).", "Our DFT code, r²SCAN single point, 2 runs (2 atoms): 2 s (6×6×6 k-mesh) and 6 s (9×9×9 k-mesh) on 4 vCPUs (AMD EPYC 9R45).", "Our DFT code, r²SCAN single point with band energies, 4 runs (2 atoms, 7×7×7 k-mesh): from 3 s (bands at 2 k-points) to 5 s (bands at 4 k-points) on 4 vCPUs, summing to 16 s.", "Our DFT code, HSE06 single point with band energies, 2 runs (2 atoms, 7×7×7 k-mesh): 5 s (bands at 1 k-point) and 17 s (bands at 2 k-points) on 16 vCPUs (AMD EPYC).", "Our DFT code, r²SCAN DFPT permittivity and Born charges with their ground state (2 atoms, 5×5×5 k-mesh): 16 s on 4 vCPUs (Intel Xeon Platinum 8488C).", "Our DFT code, r²SCAN DFPT Γ-point phonons with their ground state (2 atoms, 5×5×5 k-mesh): 31 s on 4 vCPUs (Intel Xeon Platinum 8259CL).", "pydefect, finite-size charge corrections, 44 runs: 1 to 3 s each on 4 vCPUs, summing to 92 s.", "Its runs, timed or not, include those on the perfect crystal, and the semilocal search for the defect's structures."]}}